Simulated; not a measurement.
{"formula": "Ca2TeBr2", "space_group": "P-3m1", "property": "effective masses", "method": {"name": "r²SCAN+rVV10 without spin–orbit coupling or phonons, as the bare bands' conductivity masses, averaged over each edge's carriers at 300 K", "program": "The DFT code and BoltzTraP2 26.3.1", "known_error": "In our tests against HSE06 with spin–orbit coupling, r²SCAN's mean masses were 8% off for the electrons of 12 semiconductors and 13% off for the holes of nine, which were mostly too light."}, "notes": ["A carrier's mass is the harmonic mean over directions.", "The distance to the next band is the least at one k-point, among the states within 0.1 eV of the edge.", "Spin–orbit coupling on its heavy atoms can change the masses markedly.", "Spin–orbit coupling splits a degenerate valence top, and can make the holes' density-of-states mass lighter.", "Values are capped at 50 mₑ. A heavier mass is only rough, and the interpolation's noise can make it far too light.", "The remaining notes are on the crystal's structure and ground state.", "The gap in r²SCAN+rVV10 is typically 20 to 30% too narrow, by our tests.", "With spin–orbit coupling a gap in r²SCAN+rVV10 is usually too narrow, so it needn't be nearer the real one than the gap without."], "values": {"electron_mass_mₑ": 0.56, "electron_masses_by_direction_mₑ": {"in the ab plane": 0.48, "along c": 0.86}, "electron_density_of_states_mass_mₑ": 1.4, "effective_density_of_conduction_states_at_300_K_per_cm3": 4.2e+19, "conduction_bottom_at": "M", "distance_to_the_next_conduction_band_eV": 1.33, "hole_mass_mₑ": 1.1, "hole_masses_by_direction_mₑ": {"in the ab plane": 0.73, "along c": "over 50"}, "hole_density_of_states_mass_mₑ": 2.8, "effective_density_of_valence_states_at_300_K_per_cm3": 1.2e+20, "valence_top_at": "Γ", "distance_to_the_next_valence_band_eV": 0.0}, "structure": {"cell": {"a": 4.376, "c": 9.704}, "sites": [["Ca", "2d", "1/3", "2/3", 0.1945], ["Te", "1a", 0, 0, 0], ["Br", "2d", "1/3", "2/3", 0.6552]], "relaxed_in": "r²SCAN+rVV10", "starting_structure": "a calculated one from the Alexandria database"}, "ground_state": {"method": "r²SCAN+rVV10", "program": "dft", "energy_above_hull_meV_per_atom": 11, "magnetic_order": "none"}, "notes_on_the_results": {"notes": ["Holes, whose edge lies at Γ: 0.73 mₑ in the ab plane and 62 along c, with a harmonic mean of 1.08. Their density-of-states mass, with all bands and valleys, is 2.79 mₑ. Two bands meet at the edge, to within 5 meV."]}, "run_times": {"this_property": ["r²SCAN+rVV10 single point with band energies, 2 runs (5 atoms, 81 k-points): 10 s (bands at 181 k-points) and 16 s (bands at 54 k-points) on 4 vCPUs (Intel Xeon).", "r²SCAN+rVV10 single point with band energies, 4 runs (5 atoms, 81 k-points): from 6 s (bands at 253 k-points) to 14 s (bands at 320 k-points) on 16 vCPUs (Intel Xeon), summing to 36 s.", "BoltzTraP2, band interpolation and Boltzmann transport (5 atoms, 3 bands, 666 irreducible k-points): 33 s on 4 vCPUs (AMD EPYC).", "Together these used 14 vCPU-minutes."]}}